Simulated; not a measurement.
{"formula": "KErIn2I6", "space_group": "R3", "property": "relaxed structure and formation energy", "method": {"name": "r²SCAN+rVV10", "program": "our DFT code"}, "notes": ["A learned potential took the relaxation's first steps, and DFT finished it. No distortion of lower symmetry was looked for, except any that an order of spins or orbitals brings, so the crystal may be unstable against one.", "The values with spin–orbit coupling rest on a further run, with no atom moved. All the others leave it out. In our tests on six compounds, our DFT code and VASP differed by 0.01 eV per atom on average in the coupling's effect on the formation energy.", "The hull is built from a list of measured and predicted phases of these elements, in the same method. Most of those were relaxed by a learned potential and then loosely by DFT, which in a few left the potential's cell as it was.", "A label such as In1 counts that element's sites, in the structure's order.", "Our list of phases has no other structure of this formula, so none was compared.", "Er is calculated as trivalent, with its 4f electrons held in the core, so their moment and levels are left out. Its PAW file is pslibrary's, regenerated with an added f projector that was set by agreement with VASP.", "Holding 4f in the core leaves false steps in formation energy from one lanthanide to the next. The energy above the hull mostly cancels these steps. A frozen 4f shell overstates the lanthanides' contraction. In our r²SCAN tests against measured cells, insulators' volumes were typically 2% too large with Pr or Nd and 1 to 2% too small with Dy to Tm, against 0.5% too large with Y, La or Lu.", "The gap in r²SCAN+rVV10 is usually too narrow, but the 4f levels that are left out, above all Pr's and Tb's, can really lie inside a wide gap, and make the real one narrower still.", "Its values with spin–orbit coupling are our DFT code's without it, plus the changes that VASP finds in r²SCAN, since our DFT code can't add it with our PAW files that hold 4f electrons in the core."], "structure": {"cell": {"a": 8.57, "c": 20.728}, "sites": [["K", "3a", 0, 0, 0], ["Er", "3a", 0, 0, 0.4878], ["In", "3a", 0, 0, 0.2792], ["In", "3a", 0, 0, 0.7969], ["I", "9b", 0.0209, 0.4024, 0.233], ["I", "9b", 0.0585, 0.672, 0.0653]], "relaxed_in": "r²SCAN+rVV10", "before_relaxation": {"source": "a calculated one from the Alexandria database", "space_group": "R3", "cell": {"a": 8.577, "c": 22.399}, "sites": [["K", "3a", 0, 0, 0], ["Er", "3a", 0, 0, 0.4924], ["In", "3a", 0, 0, 0.2979], ["In", "3a", 0, 0, 0.8065], ["I", "9b", 0.0237, 0.3913, 0.2326], ["I", "9b", 0.0569, 0.6742, 0.0755]]}}, "values": {"formation_energy_eV_per_atom": -1.137, "energy_above_hull_meV_per_atom": 53, "band_gap_eV": 2.93, "gap_is_direct": false, "least_direct_gap_eV": 3.01, "density_g_per_cm3": 4.52, "volume_Å3_per_atom": 43.95, "magnetic_order_without_4f_moments": "none", "formation_energy_with_spin_orbit_eV_per_atom": -1.117, "band_gap_with_spin_orbit_eV": 2.85, "least_direct_gap_with_spin_orbit_eV": 2.93, "dimensions_of_bonding": 3, "is_polar": true, "nearest_neighbours_Å": {"Er–I": 2.98, "K–I": 3.38, "In–I": 3.43}, "neighbours": {"K": "6 I (3 at 3.38 and 3 at 3.48 Å) [KI₆ octahedron, angles 81 to 105°]", "Er": "6 I (3 at 2.98 and 3 at 3.01 Å) [ErI₆ octahedron, angles 86 to 95°]", "In1": "6 I (3 at 3.43 and 3 at 3.50 Å)", "In2": "6 I (3 at 3.43 and 3 at 3.51 Å) [InI₆ octahedron, angles 72 to 106°]", "I1": "1 Er at 2.98 Å, 1 K at 3.48 Å and 2 In at 3.50 and 3.51 Å", "I2": "1 Er at 3.01 Å, 1 K at 3.38 Å and 2 In at 3.43 Å"}, "lowest_mixture_of_other_formulas": [{"formula": "InI", "space_group": "Cmcm", "share_of_atoms": 0.4, "formation_energy_eV_per_atom": -0.522, "structure_is_from": "the Materials Project"}, {"formula": "K3ErI6", "space_group": "P2_1/c", "share_of_atoms": 0.333, "formation_energy_eV_per_atom": -1.66, "structure_is_from": "Alexandria"}, {"formula": "ErI3", "space_group": "R-3", "share_of_atoms": 0.267, "formation_energy_eV_per_atom": -1.603, "structure_is_by_analogy": true}], "energy_above_that_mixture_meV_per_atom": 53}, "notes_on_the_results": {"notes": ["Through its 6 I, Er shares a face with 1 In, edges with 3 In, and corners with 3 In. Through its 6 I, In1 shares a face with 1 Er, and corners with 3 Er and 6 In (In–I–In 113 to 131°). Through its 6 I, In2 shares edges with 3 Er, and corners with 6 In (In–I–In 113 to 131°). That count leaves out K.", "The formation energy is relative to bcc K, hcp Er (taken without spin, though weak 5d moments would lower that metal by about 20 meV per atom in r²SCAN with 4f frozen), fcc In and solid I₂.", "No moments survive from a start with parallel spins.", "The band gap is indirect, from Γ to the zone-boundary point k = (0.5, 0, 0.5). The least direct gap lies at Γ. Here k is in the reciprocal axes of the conventional cell.", "In VASP's r²SCAN, the gap with spin–orbit coupling is 2.88 eV, against 2.96 eV without it."], "on_the_method": {"known_error": "On compounds with a large volume per atom in our tests, it missed measured formation enthalpies by 0.06 eV per atom and volumes by 1.7% on average. Its competing phases and elements may have used any of our builds. Put on one zero, their energies agreed within 0.13 meV per atom in nine of ten, but about one magnetic run in fifty ended in another state."}}, "run_times": {"relaxation_and_ground_state": ["The learned potential PET-OMat, first guess at the structure, which DFT may not use (10 atoms): 10 s on 4 vCPUs (AMD EPYC).", "Our DFT code, r²SCAN+rVV10 single point (10 atoms, 25 k-points, spin-polarised): 14 s on 4 vCPUs (Intel Xeon).", "Our DFT code, r²SCAN+rVV10 relaxation, 3 runs (10 atoms): from 5 s (3×3×3 k-mesh, 2 steps) to 11 s (98 k-points, 2 steps) on 16 vCPUs, summing to 24 s.", "Our DFT code, r²SCAN+rVV10 single point with band energies (10 atoms, 3×3×3 k-mesh, bands at 44 k-points): 15 s on 16 vCPUs (Intel Xeon).", "Our DFT code, r²SCAN+rVV10 single point with band energies (10 atoms, 3×3×3 k-mesh, bands at 25 k-points): 38 s on 4 vCPUs (Intel Xeon)."]}}